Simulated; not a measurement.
{"formula": "Sn5TeSe5", "space_group": "C2/m", "property": "plasma frequency and Fermi velocity", "method": {"name": "r²SCAN+rVV10", "program": "The DFT code and BoltzTraP2 26.3.1", "known_error": "In our tests on 28 metals, its plasma frequencies missed the measured ones by 13% in the median and were mostly too high, most of all in the magnets Fe and FeSn, at 1.7 and 2.6 times the measured."}, "notes": ["BoltzTraP2 interpolated the bands from 1418 irreducible k-points. The sums over the Fermi surface are at 300 K, without spin–orbit coupling. The plasma frequency is Drude's, unscreened. All electrons are taken to have one mean free path λ, which isn't calculated. Correlations that make electrons heavier are left out."], "values": {"plasma_frequency_eV": 2.95, "rms_fermi_velocity_1e5_m_per_s": 4.76, "resistivity_times_mean_free_path_1e-16_ohm_m2": 29.8, "lowest_plasma_frequency_eV": 2.27, "highest_plasma_frequency_eV": 3.45, "resistivity_times_mean_free_path_along_best_axis_1e-16_ohm_m2": 23.5, "resistivity_times_mean_free_path_along_worst_axis_1e-16_ohm_m2": 42.4}, "structure": {"cell": {"a": 13.001, "b": 5.921, "c": 8.464, "beta": 108.31}, "sites": [["Sn", "2a", 0, 0, 0], ["Sn", "4i", 0.3269, 0, 0.1787], ["Sn", "4i", 0.334, 0, 0.6486], ["Te", "2b", 0, 0.5, 0], ["Se", "2d", 0, 0.5, 0.5], ["Se", "4i", 0.1635, 0, 0.327], ["Se", "4i", 0.1727, 0, 0.8483]], "relaxed_in": "r²SCAN+rVV10", "starting_structure": "a calculated one from the Alexandria database"}, "ground_state": {"method": "r²SCAN+rVV10", "program": "dft", "energy_above_hull_meV_per_atom": 82, "magnetic_order": "none"}, "notes_on_the_results": {"notes": ["The plasma frequency is 3.45 eV along b, 3.01 normal to the ab plane and 2.27 along a, with a root mean square of 2.95. On their own k-mesh, these sums have 0.41 states per eV and atom at the Fermi level.", "The resistivity times λ is 23.5 × 10⁻¹⁶ Ω m² along b, 28.9 normal to the ab plane and 42.4 along a, with a harmonic mean of 29.8."]}, "run_times": {"this_property": ["r²SCAN+rVV10 single point with band energies, 7 runs (11 atoms, 180 k-points): from 12 s (bands at 72 k-points) to 65 s (bands at 1,418 k-points) on 16 vCPUs (AMD EPYC), summing to 3.4 min.", "BoltzTraP2, band interpolation and Boltzmann transport, 4 runs (11 atoms, 4 bands): from 3 s (72 irreducible k-points) to 9 s (1,418 irreducible k-points) on 4 vCPUs (AMD EPYC), summing to 20 s.", "Together these used 56 vCPU-minutes."]}}